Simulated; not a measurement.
{"formula": "Mn5PdS8", "space_group": "F-43m", "property": "magnetic moments under pressure", "method": {"name": "r²SCAN, from cells of slightly less and more volume with the shape and atoms relaxed, at 0 K", "program": "dft", "known_error": "In our tests of r²SCAN on three strongly magnetic metals, the net moment's fall with pressure was within 12% of the measured one in two of them, but three times too small in YFe₂, and in 29 crystals whose d ln m/d ln V was 1 or more, another meta-GGA found no magnetic order in half, and typically differed by a factor of two in the rest."}, "notes": ["r²SCAN can give V, Cr or Mn moments that are too large, or that the real metal lacks, and may then make it far too soft. In one test, on ten metals in which a third or more of the atoms were of those elements and had at least 1 μB, three bulk moduli were 24 to 43% below the measured ones, and the rest within 18%.", "The remaining notes are on the crystal's structure and ground state.", "Without a U, r²SCAN can turn an insulating sulfide or selenide with moments into a metal, as r²SCAN did GaV₄S₈ in our tests, though most such metals had no gap in HSE06 either.", "r²SCAN can give a metal moments that are too large, or that the real one lacks, and can choose the wrong order.", "r²SCAN's large moments on Mn made several metals' volumes over 5% too large in our tests."], "caution": "The crystal's structure or ground state is in some doubt; see the notes after the results.", "structure": {"cell": {"a": 10.07}, "sites": [["Mn", "4a", 0, 0, 0], ["Mn", "16e", 0.6245, 0.6245, 0.6245], ["Pd", "4c", 0.25, 0.25, 0.25], ["S", "16e", 0.3852, 0.3852, 0.3852], ["S", "16e", 0.8655, 0.8655, 0.8655]], "relaxed_in": "r²SCAN", "starting_structure": "a calculated one from the Alexandria database"}, "values": {"log_moment_slope_with_log_volume": 0.76, "hydrostatic_bulk_modulus_GPa": 77.3}, "ground_state": {"method": "r²SCAN", "program": "dft", "energy_above_hull_meV_per_atom": 36, "magnetic_order": "ferrimagnetic"}, "notes_on_the_results": {"notes": ["With 2% less and more volume (steps of 0.02 in ln V), and the shape and atoms relaxed, in the same magnetic order, the pressure changes by +1.61 and −1.48 GPa, which is a bulk modulus of 77.3 GPa.", "The integral of the spin density's size, which is 1.56 μB per atom, changes by −1.53% when squeezed and by +1.51% when stretched, so d ln m/d ln V is 0.76. The net moment changes by +0.003 and −0.004 μB per formula unit.", "The remaining notes are on the crystal's structure and ground state.", "The Mn ions lie on a symmetry axis and, by a rough count from the net moment, may have their d level partly filled, and no run started from a Jahn–Teller distortion that alternates from ion to ion. So r²SCAN could have missed a gap that needs such a distortion, or an order of the orbitals or charges."]}, "run_times": {"this_property": ["r²SCAN relaxation in a fixed cell, 3 runs (14 atoms, 7×7×7 k-mesh, spin-polarised): from 17 s (2 steps) to 20 s (3 steps) on 16 vCPUs (AMD EPYC), summing to 57 s."]}}